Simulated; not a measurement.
{"formula": "LaCoGa", "space_group": "Pnma", "property": "magnetic ground state among collinear orders", "method": {"name": "r²SCAN", "program": "dft", "known_error": "On metals of V to Ni other than oxides and halides in our tests, it told rightly whether a magnet has a net moment or is an antiferromagnet in 82 of 96, made strong magnets' net moments 14% too large on average, and gave moments to 13 of 22 that have no magnetic order. Its competing phases and elements may have used any of our builds. Put on one zero, their energies agreed within 0.13 meV per atom in nine of ten, but about one magnetic run in fifty ended in another state."}, "notes": ["The moments are spins alone, and a site's is that within a sphere whose radius is about 0.4 of its atom's shortest bond.", "r²SCAN puts the magnetic metals Cr, Fe and Co too low in energy beside many of their compounds, so one that has been made can seem unstable, most of all where that element is among its competing phases.", "Plain r²SCAN's moments in the antiferromagnetic metals that we tested were about right where the measured ones are large, but 1 to 2 μB too high where those are about 2 μB or less. Plain r²SCAN also gives moments, small or large, to many metals that have no magnetic order."], "caution": "Some of these results are doubtful; see the notes after them.", "values": {"magnetic_order": "antiferromagnetic", "kind_of_order_is_decided_in_this_method": true, "net_moment_μB_per_formula_unit": 0.0, "site_moments_μB": {"Co": [1.45, -1.45]}, "list_of_orders": [{"order": "spins opposed in half of the Co–Co pairs at 3.32 Å, half at 4.43 Å, all at 4.54 Å and none at 5.81 Å", "energy_meV_per_magnetic_atom": -46}, {"order": "the ground state's order (spins opposed in half of the Co–Co pairs at 3.32 Å, half at 4.43 Å, all at 4.54 Å and all at 5.81 Å)", "energy_meV_per_magnetic_atom": -44}, {"order": "spins opposed in none of the Co–Co pairs at 3.32 Å, all at 4.43 Å, all at 4.54 Å and all at 5.81 Å", "energy_meV_per_magnetic_atom": -42}, {"order": "spins opposed in half of the Co–Co pairs at 3.32 Å, half at 4.43 Å, none at 4.54 Å and all at 5.81 Å", "energy_meV_per_magnetic_atom": -33}, {"order": "spins opposed in all of the Co–Co pairs at 3.32 Å, none at 4.43 Å, all at 4.54 Å and all at 5.81 Å", "energy_meV_per_magnetic_atom": -25}, {"order": "parallel spins", "energy_meV_per_magnetic_atom": 0}]}, "structure": {"cell": {"a": 7.674, "b": 4.635, "c": 6.771}, "sites": [["La", "4c", 0.0384, 0.25, 0.181], ["Co", "4c", 0.3615, 0.25, 0.9326], ["Ga", "4c", 0.1826, 0.25, 0.6178]], "relaxed_in": "r²SCAN", "starting_structure": "a calculated one from the Alexandria database"}, "ground_state": {"method": "r²SCAN", "program": "dft", "energy_above_hull_meV_per_atom": 89}, "notes_on_the_results": {"notes": ["By their coarse meshes of k-points, the list's energies can be several meV off.", "Another structure of this formula, one built by analogy with a form of CeCoGa, in space group C2/m, lies 32 meV per atom below the crystal.", "Spins are opposed in half of the Co–Co pairs at 3.27 Å and in half at 4.45 Å. The spins form alternating (210) layers, 3.0 Å apart.", "This is the lowest state found from 14 collinear starts. The list's distances and energies, per Co, are from rougher runs with fewer k-points, on the structure relaxed from parallel spins. With the two compared states relaxed and with the full k-points, this state lies 53 meV per Co below parallel spins. The order that is lowest in the list ends 0.7 meV per Co above this one. The list leaves out further states, from −33 up.", "By our own fit to the orders' energies, the couplings compete. So a non-collinear order, which this search leaves out, may be lower.", "In its magnetic order, a distortion shifts atoms by up to 0.01 Å, which is averaged out in the structure that is given."]}}